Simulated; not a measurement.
{"formula": "Ba6Ag2N", "space_group": "P2_1/c", "property": "surface energy and work function", "of": {"face": "(0 0 1)", "terminations": ["2 Ba, with N at 0.58 Å, 2 Ba at 1.17 Å, Ba at 3.18 Å, 2 Ag at 3.34 Å, Ba at 3.51 Å and 2 Ba at 5.52 Å beneath it as cut", "Ba, with 2 Ag at 0.18 Å beneath it as cut"]}, "method": {"name": "r²SCAN on a slab", "program": "dft", "known_error": "In our r²SCAN tests on four faces of Fe and Ni, work functions were 0.25 to 1.0 eV too low, and Fe's mean surface energy matched measurement; other magnets' are untested."}, "notes": ["The slab was started in the crystal's magnetic order, and no other was tried at the face.", "The surface stress is rough: in our test on one face of a metal, it went from 0.8 to 1.9 N/m with the mesh and the thickness.", "The cut breaks 9.0 Ba–Ag (3.43 to 3.94 Å) and 1.5 Ba–N (2.74 Å) bonds per nm², for the two new faces together.", "The slab's two sides differ, so its energy and stress are their means, and any pair of numbers is in the order of the terminations.", "The slab is bare and stoichiometric. A learned potential (PET-OMat) chose its cut and starting positions, from which r²SCAN relaxed it, with its middle held. A reconstruction may have been missed, and no other thickness was tried.", "The remaining notes are on the crystal's structure and ground state.", "r²SCAN can give a metal moments that are too large, or that the real one lacks, and can choose the wrong order."], "caution": "Some of these results are doubtful; see the notes after them.", "values": {"mean_surface_energy_J_per_m2": 0.38, "work_function_eV": [2.33, 2.32], "mean_tensile_surface_stress_averaged_over_directions_N_per_m": 0.2, "outer_atoms_move_out_from_slab_middle_A": [{"Ba": {"least": 0.06, "greatest": 0.25}}, {"Ba": 0.07}]}, "structure": {"cell": {"a": 7.83, "b": 8.474, "c": 13.491, "beta": 124.76}, "sites": [["Ba", "4e", 0.1291, 0.0259, 0.2345], ["Ba", "4e", 0.2165, 0.7131, 0.0522], ["Ba", "4e", 0.3444, 0.1681, 0.0532], ["Ag", "4e", 0.2854, 0.0932, 0.748], ["N", "2a", 0, 0, 0]], "relaxed_in": "r²SCAN", "starting_structure": "a calculated one from the Alexandria database", "slab": {"atoms": 18, "thickness_A": 11.1, "surface_cell": {"a": 7.83, "b": 8.47, "gamma": 90.0}}}, "ground_state": {"method": "r²SCAN", "program": "dft", "energy_above_hull_meV_per_atom": 14, "magnetic_order": "ferromagnetic", "kind_of_order_is_decided_in_this_method": false}, "notes_on_the_results": {"notes": ["The atoms of so soft a crystal can stay where the learned potential left them, with forces under the limit, so the outer atoms' moves are unsure.", "Another cut of this face gives 0.38 J/m², as the mean of its two sides.", "The remaining notes are on the crystal's structure and ground state.", "The magnetic order is undecided, since a rougher run with opposed spins, which are slight within the atomic spheres, ended near or below parallel spins and wasn't followed up.", "A distortion to a lower symmetry shifts atoms by up to 0.03 Å, which is averaged out in the structure that is given."]}, "run_times": {"this_property": ["The learned potential PET-OMat, first guess at the structure, which DFT may not use (18 atoms): 9 s on 4 vCPUs (AMD EPYC).", "The learned potential PET-OMat, screening and relaxations of candidate slabs, 3 runs (at most 96 atoms): from 70 s (1 face) to 6.4 min (13 faces) on 16 vCPUs (AMD EPYC), summing to 9.0 min.", "r²SCAN relaxation in a fixed cell, 5 runs (spin-polarised, cell with vacuum): from 15 min (18 atoms, 25 k-points, 6 steps) to 39 min (36 atoms, 15 k-points, 6 steps) on 16 vCPUs (Intel Xeon), summing to 2.3 h.", "r²SCAN single point, 9 runs (spin-polarised): from 3.2 min (18 atoms, 49 k-points, cell with vacuum) to 24 min (36 atoms, 35 k-points, cell with vacuum) on 16 vCPUs, summing to 92 min.", "Together these used 64 vCPU-hours.", "These runs were for 5 cuts of its faces together."]}}